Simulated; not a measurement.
{"film": "amorphous In–Ga oxide (In:Ga = 2:1)", "defect": "one H in an oxygen vacancy", "method": "Plane-wave PAW DFT in VASP 6.6.1, with the potentials In_d, Ga_d_GW, Zn, O and H, at 450 eV, in a periodic amorphous cell of about 72 metal atoms, made self-consistent at the one k-point (¼, ¼, ¼). Each run begins with a rough one in PBEsol, which in a charged cell gives a BRMIX warning, as it starts from neutral atoms. Every run is a single point at a structure that r²SCAN relaxed in our DFT code, in a cell that a learned potential had quenched. A defect's structure is a minimum from a search about one site. It needn't be the lowest there, nor its charge the stable one. The cell has one defect for about 100 O, and a uniform background cancels any charge. Its O are matched to the perfect film's by the least movement, which also names any vacant site, and a distance from the defect is from the nearest of that site and its H. r²SCAN and LAK are meta-GGAs, and HSE06 is a screened hybrid. A quadrupole coupling, as NMR sees it, is C_Q = eQV_zz/h, where V_zz is the largest principal value in size of the electric field gradient at the nucleus, with the atoms at rest and no spin. η is that tensor's asymmetry, from 0 to 1, and near 1 the sign of C_Q means little. Q is 2.85783 for ²H, −25.58 for ¹⁷O, 772 for ¹¹⁵In, 107 for ⁷¹Ga and 122 for ⁶⁷Zn, in mb (Pyykkö, Mol. Phys. 116, 1328, 2018), the last good to 8%. The cores are frozen, so their polarisation is left out. The atoms described are any H, any hydroxyl's O, the nearest metal to any H on metal and, where electrons are trapped, the nearby metal or pair of metals whose spheres gain most s electrons in r²SCAN. Beside an H, those must also match the metals that hold the electrons in our DFT code. If that leaves no O or no metal, the most changed one is added, which is that within 4 Å whose 1s level the defect moves most, up or down. In, Ga and Zn count as bonded to O within 2.65, 2.35 and 2.5 Å, and to H within 2.45, 2.2 and 2.25, and H to O within 1.3.", "film's_making": "The film is modelled by 8 cubic, periodic and stoichiometric cells of 180 atoms, with no surface and no hydrogen of their own. A learned potential cooled each from a melt, at 10 K/ps from 1,900 to 700 K, at no pressure. r²SCAN relaxed the cells to zero pressure, though a cube keeps a shear stress of about 1 GPa, and aged them: it put a vacancy (neutral, and +2) or a proton at each O, or a hydride beside each metal atom, relaxed, undid that and relaxed again, and kept any form that was over 0.04 eV lower with no O–O or metal–metal bond. A wider search can still find lower ones. A sputtered or ALD film isn't made so, and its structure may differ.", "known_errors": "Against PySCF's r²SCAN with all electrons in 11 small molecules, the gradients at In, Ga and Zn were on average 10 to 12% too small with the usual potentials, and 2 to 4% with semicore ones, which free the next s and p shells. With either they were about 4% too small at O, and 3% too large at H. In four cells of amorphous InGaZnO₄, semicore potentials raised In's by 10%, Ga's by 9% and Zn's by 4%. No value here is corrected for that. In five defects' cells with the usual potentials, a cutoff of 600 eV or four k-points moved an element's in r²SCAN by under 1% on average. No larger cell was tried, and no second code has repeated a film.", "lab_check": "Against seven measured couplings of Zn, Ga and O in crystalline oxides and hydroxides, r²SCAN's median miss was 20%, which misses our bar of 15%, LAK's 20% and HSE06's 18%. r²SCAN's were 20 to 26% too small at three Ga, 43% at the one Zn, and up to 17% too large at three O. With semicore potentials, which we tried afterwards, its median miss was 18%. We found none at In or H, or in a film.", "series": "Quadrupole couplings: single H atoms in oxygen vacancies in amorphous In–Ga oxide (In:Ga = 2:1)", "cell": {"name": "cell 4, site 85, from a later search", "atoms_with_no_defect": "In48 Ga24 O108", "side_Å": 13.19, "film's_density_g/cm³": 6.44}, "charge": "−1", "hydrogen_is": "H on metal", "metals_about_the_vacant_site_in_the_perfect_film": "In2Ga2", "atoms_within_4_Å_of_the_defect_or_described_below,_by_their_numbers_in_this_cell,_xyz_in_Å": "the vacant site: 1.45 -1.11 2.11; H 179: 0.00 0.00 0.00; Ga 70: 0.85 -0.22 -1.29; In 19: 0.05 -0.05 2.22; Ga 50: 0.54 -2.60 1.45; In 47: 2.81 -2.27 3.35; O 178: 3.72 -1.15 1.77; O 89: -1.36 -1.90 0.68; O 123: 1.62 1.46 1.09; Ga 60: 3.05 0.31 0.74; O 83: -1.98 1.36 -0.92; O 157: -0.30 -1.39 -2.16; In 7: -2.64 -0.56 -0.33; O 171: -1.36 1.47 1.85; O 130: 0.93 1.49 -2.08; O 152: 2.58 -0.70 -0.79; O 111: 2.03 -3.84 2.11; O 116: 1.16 -2.75 4.44; O 104: 3.07 -0.42 4.47; Ga 54: -1.39 2.70 0.45; O 87: 0.87 1.66 3.51; O 161: -0.67 -3.61 2.50; O 150: 0.72 -3.50 -0.16; In 29: 1.87 2.83 -0.61; O 98: -1.74 -0.99 3.46; In 36: -1.09 -3.21 -1.14; O 127: -0.25 3.54 -0.79; In 11: -1.16 2.15 -2.70; O 162: 4.04 1.46 2.19; Ga 62: 2.46 2.42 2.68; In 44: 1.62 0.98 5.32; In 8: 4.90 0.02 3.37; Ga 53: -2.23 -2.36 2.37", "about_this_form": ["A wider search in r²SCAN has since found a lower form at this site and charge.", "Its H is bonded as at charge +1, and metals nearby trap the two further electrons. Except in Ga-rich films with no In, such forms nearly always lie over their site's form at +1 in HSE06, even with the Fermi level at the conduction edge.", "The film doesn't go back once this defect is undone, so its changes include a lasting rearrangement."], "nuclei": [{"nucleus": "²H of atom 179", "is": "an H on metal", "neighbours_(and_how_many_O_each_metal_has)": "Ga at 1.56 Å (3 O), In at 2.22 Å (4 O); nearest O at 2.43 and 2.44 Å", "C_Q_MHz": {"r²SCAN": 0.085, "LAK": 0.089, "HSE06": 0.087}, "η": {"r²SCAN": 0.12, "LAK": 0.12, "HSE06": 0.12}}, {"nucleus": "¹⁷O of atom 89", "is": "the most changed O within 4 Å", "neighbours_(and_how_many_O_each_metal_has)": "Ga at 1.95 Å (5 O), In at 2.11 Å (5 O), Ga at 2.17 Å (4 O), In at 2.26 Å (6 O)", "from_the_defect_Å": 2.43, "in_the_perfect_film": "Ga at 1.98 Å (5 O), In at 2.08 Å (5 O), In at 2.16 Å (6 O)", "moved_from_there_Å": 1.06, "in_the_perfect_film_in_r²SCAN": {"C_Q_MHz": 4.47, "η": 0.77}, "C_Q_MHz": {"r²SCAN": 2.49, "LAK": 2.36, "HSE06": 2.65}, "η": {"r²SCAN": 0.77, "LAK": 0.77, "HSE06": 0.74}}, {"nucleus": "⁷¹Ga of atom 70", "is": "the nearest metal to an H on metal", "neighbours": "O at 1.86, 1.86 and 1.88 Å; H at 1.56 Å; nearest metal Ga at 3.04 Å", "from_the_defect_Å": 1.56, "in_the_perfect_film": "O at 1.83, 1.84, 1.86 and 1.93 Å; nearest metal In at 3.03 Å", "moved_from_there_Å": 0.65, "in_the_perfect_film_in_r²SCAN": {"C_Q_MHz": 23.0, "η": 0.53}, "C_Q_MHz": {"r²SCAN": -10.7, "LAK": -10.5, "HSE06": -10.7}, "η": {"r²SCAN": 0.79, "LAK": 0.79, "HSE06": 0.81}}, {"nucleus": "¹¹⁵In of atom 19", "is": "a metal with a share of the trapped electrons", "neighbours": "O at 2.10, 2.29, 2.37 and 2.45 Å; H at 2.22 Å; nearest metal Ga at 2.71 Å", "from_the_defect_Å": 1.76, "in_the_perfect_film": "O at 2.06, 2.10, 2.12, 2.16, 2.23 and 2.37 Å; nearest metal Ga at 2.99 Å", "moved_from_there_Å": 0.36, "s_electrons_gained_in_r²SCAN": 0.14, "in_the_perfect_film_in_r²SCAN": {"C_Q_MHz": -186, "η": 0.69}, "C_Q_MHz": {"r²SCAN": -430, "LAK": -441, "HSE06": -456}, "η": {"r²SCAN": 0.21, "LAK": 0.2, "HSE06": 0.21}}, {"nucleus": "⁷¹Ga of atom 50", "is": "a metal with a share of the trapped electrons", "neighbours": "O at 1.86, 1.90, 2.04 and 2.17 Å; nearest metal In at 2.71 Å", "from_the_defect_Å": 1.86, "in_the_perfect_film": "O at 1.85, 1.88, 1.92, 1.98 and 2.06 Å; nearest metal In at 2.99 Å", "moved_from_there_Å": 0.14, "s_electrons_gained_in_r²SCAN": 0.1, "in_the_perfect_film_in_r²SCAN": {"C_Q_MHz": -9.4, "η": 0.69}, "C_Q_MHz": {"r²SCAN": -18.1, "LAK": -19.5, "HSE06": -18.7}, "η": {"r²SCAN": 0.8, "LAK": 0.77, "HSE06": 0.79}}], "other_atoms_within_4_Å": {"columns": "the atom (and its neighbours), its distance from the defect in Å, C_Q in MHz in the perfect film in r²SCAN, the same here in r²SCAN, LAK and HSE06, and η here in r²SCAN", "rows": ["In 47 (5 O, was 6 O) 2.18 214 -181 -178 -191 0.91", "O 178 (In3Ga) 2.29 1.82 3.93 3.74 4.00 0.90", "O 123 (In2Ga2) 2.44 -2.24 -2.94 -2.87 -2.97 0.71", "Ga 60 (5 O) 2.54 15.0 20.1 20.3 20.7 0.40", "O 83 (In3Ga) 2.57 -2.35 -3.04 -2.87 -3.19 0.70", "O 157 (InGa2) 2.59 4.93 4.56 4.17 4.82 0.33", "In 7 (5 O) 2.72 278 287 283 302 0.86", "O 171 (In2Ga) 2.72 2.11 3.71 3.40 3.93 0.50", "O 130 (In3Ga) 2.73 2.99 3.38 3.30 3.46 0.21", "O 152 (InGa2) 2.79 4.78 4.50 4.26 4.58 0.55", "O 111 (In3Ga) 2.79 -1.88 -2.66 -2.44 -2.80 0.65", "O 116 (In3) 2.87 4.99 4.86 4.50 5.10 0.34", "O 104 (In3Ga) 2.95 2.09 1.58 1.51 1.66 0.63", "Ga 54 (5 O) 3.07 -15.8 -12.2 -12.4 -12.7 0.54", "O 87 (In3Ga) 3.15 2.32 1.95 1.94 1.95 0.47", "O 161 (In2Ga2, was InGa2) 3.30 3.72 1.91 1.74 2.03 0.61", "O 150 (In2Ga) 3.38 4.84 4.60 4.23 4.85 0.16", "In 29 (6 O, was 5 O) 3.45 203 -206 -204 -219 0.78", "O 98 (In2Ga) 3.46 5.23 5.73 5.35 5.99 0.09", "In 36 (6 O, was 5 O) 3.57 -203 -173 -172 -183 0.57", "O 127 (In3Ga) 3.63 -3.22 -3.67 -3.54 -3.79 0.93", "In 11 (7 O) 3.64 -239 -231 -231 -243 0.56", "O 162 (In2Ga2) 3.65 3.10 3.72 3.58 3.83 0.81", "Ga 62 (5 O) 3.72 11.3 -5.6 -5.6 -5.9 0.49", "In 44 (6 O) 3.83 131 -235 -235 -245 0.56", "In 8 (5 O, was 6 O) 3.85 276 368 364 386 0.12", "Ga 53 (5 O) 3.89 14.6 -16.7 -16.7 -17.6 0.38"]}, "run_times": ["r²SCAN ground state, with core levels and field gradients, in VASP, 2 runs (180 atoms): 491 to 1,107 s each on 16 vCPUs (AMD EPYC, Intel Xeon).", "LAK ground state, with core levels and field gradients, in VASP (180 atoms): 899 s on 16 vCPUs (AMD EPYC).", "HSE06 ground state, with core levels and field gradients, in VASP (180 atoms): 2,798 s on 16 vCPUs (AMD EPYC)."]}